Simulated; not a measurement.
{"formula": "SrIn2As2", "space_group": "P6_3/mmc", "property": "relaxed structure and ground state", "method": {"name": "optB88-vdW", "program": "VASP 6.6.1", "in_general": "The crystal is relaxed with density functional theory in VASP, a plane-wave PAW code, using optB88-vdW, a nonlocal van der Waals functional, with spin. DFT starts from a learned potential's guess (PET-MAD or PET-OMat) where that lies near the starting structure, and from the starting structure too where the guess goes far. A few collinear magnetic orders are tried wherever a moment survives, and the relaxation keeps the starting symmetry unless such an order lowers it. All this is at 0 K, for perfectly ordered crystals, without zero-point energy, spin–orbit coupling or a Hubbard U. VASP gives the energies, forces and stresses, and our own optimiser moves the atoms and the cell, with the stress corrected for the finite cutoff."}, "values": {"volume_Å3_per_atom": 28.98, "density_g_per_cm3": 5.35, "formation_energy_eV_per_atom": -0.669, "band_gap_eV": 0.0, "magnetic_order": "none"}, "structure": {"cell": {"a": 4.288, "c": 18.197}, "sites": [["Sr", "2a", 0, 0, 0], ["In", "4f", "1/3", "2/3", 0.1727], ["As", "4f", "1/3", "2/3", 0.6075]], "relaxed_in": "optB88-vdW", "starting_structure": "a calculated one from the Materials Project", "before_relaxation": {"space_group": "P6_3/mmc", "cell": {"a": 4.259, "c": 18.205}, "sites": [["Sr", "2a", 0, 0, 0], ["In", "4f", "1/3", "2/3", 0.1731], ["As", "4f", "1/3", "2/3", 0.6088]]}}, "notes_on_the_results": {"notes": ["Relaxed SrIn₂As₂: space group P6_3/mmc, 10 atoms in the primitive cell, 28.98 Å³ per atom, 5.35 g/cm³", "Neighbours: Sr has 6 As at 3.16 Å [SrAs₆ octahedron, angles 86 to 94°]. In has 3 As at 2.75 Å and 1 In at 2.81 Å [InAs₃, with angles of 103°]. As has 3 In at 2.75 Å and 3 Sr at 3.16 Å.", "Formation energy: −0.669 eV per atom, from fcc Sr (space group Fm-3m), tetragonal In (space group I4/mmm) and grey As (space group R-3m).", "Magnetism: no moments survive from a start with parallel spins.", "Band gap (optB88-vdW): none, or under 0.05 eV, as the valence and conduction bands touch or nearly do. They are at most 0.01 eV apart, and the search goes no further. The density of states at the Fermi level, averaged over about 0.1 eV, is under 0.02 per eV per atom."]}, "run_times": {"this_calculation": ["VASP, optB88-vdW single point, 2 runs (10 atoms): 85 s (25 k-points, spin-polarised, light settings) and 3.4 min (98 k-points) on 16 vCPUs (AMD EPYC).", "The learned potential PET-OMat, finite-difference Hessian to precondition DFT's relaxation (10 atoms): 6 s on 4 vCPUs (Intel Xeon).", "VASP, optB88-vdW relaxation (10 atoms, 72 k-points, 6 steps): 8.6 min on 16 vCPUs (AMD EPYC).", "VASP, optB88-vdW single point with band energies (10 atoms, 98 k-points, bands at 262 k-points): 15 min on 16 vCPUs (AMD EPYC).", "Together these used 7.7 vCPU-hours."]}}